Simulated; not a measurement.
{"formula": "SrMg9Al2", "space_group": "I4_1/amd", "property": "electric field gradients and quadrupole couplings", "method": {"name": "r²SCAN", "program": "dft", "known_error": "In our tests on 74 crystals, 83 quadrupole couplings of various elements lay typically 10% from the measured ones, and within 25% four times in five, though small ones can be far off."}, "notes": ["The gradients are for atoms at rest. Vzz is the tensor's principal value of largest size. A coupling is the size of eQVzz/h, for the isotope's tabulated quadrupole moment Q (Stone, IAEA, INDC(NDS)-0833, 2021). A site's number counts its element's sites in the structure's order."], "caution": "Some of these results are doubtful; see the notes after them.", "values": {"sites": {"Sr": {"Vzz_1e21_V_per_m2": -0.99, "asymmetry": 0.0, "isotope": "87Sr", "quadrupole_coupling_size_MHz": 7.27, "highest_NQR_line_MHz": 1.21}, "Mg1": {"Vzz_1e21_V_per_m2": 0.06, "asymmetry": 0.0, "isotope": "25Mg", "quadrupole_coupling_size_MHz": 0.293, "highest_NQR_line_MHz": 0.088}, "Mg2": {"Vzz_1e21_V_per_m2": -0.48, "asymmetry": 0.31, "isotope": "25Mg", "quadrupole_coupling_size_MHz": 2.31, "highest_NQR_line_MHz": 0.68}, "Al": {"Vzz_1e21_V_per_m2": -1.02, "asymmetry": 0.99, "isotope": "27Al", "quadrupole_coupling_size_MHz": 3.61, "highest_NQR_line_MHz": 0.956}}}, "structure": {"origin_choice": 2, "cell": {"a": 12.123, "c": 7.771}, "sites": [["Sr", "4a", 0, 0.75, 0.125], ["Mg", "4b", 0, 0.25, 0.375], ["Mg", "32i", 0.1233, 0.049, 0.1848], ["Al", "8d", 0, 0, 0.5]], "relaxed_in": "r²SCAN", "starting_structure": "a calculated one from the Alexandria database"}, "ground_state": {"method": "r²SCAN", "program": "dft", "energy_above_hull_meV_per_atom": 18, "magnetic_order": "none"}, "notes_on_the_results": {"notes": ["By Löwdin's projections, Al's p orbital along the axis of Vzz holds 1.29 electrons, and the two across it 1.22 each on average. These counts move charge from anions to cations, so they compare only between sites with like neighbours, and to about 0.03 electron. In our tests an imbalance of under 0.2 electron followed the gradient poorly.", "At Sr, Mg1 and Mg2, a coarser mesh of k-points may change the gradient by up to a quarter, or by 0.04 × 10²¹ V/m² where it is small.", "Where the asymmetry is near 1, Vzz's sign and axis say little."]}, "run_times": {"this_property": ["r²SCAN single point with electric field gradients, 2 runs (24 atoms): 15 s (160 k-points) and 21 s (320 k-points) on 16 vCPUs (AMD EPYC).", "r²SCAN single point (24 atoms, 160 k-points): 26 s on 16 vCPUs (AMD EPYC).", "Together these used 17 vCPU-minutes."]}}